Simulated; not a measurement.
{"formula": "C12H13CdNO6S2", "space_group": "P2_1", "property": "spin–orbit splittings at the band edges", "method": {"name": "r²SCAN with spin–orbit coupling", "program": "dft", "known_error": "In our tests on 11 semiconductors with no atom heavier than tellurium, r²SCAN's split-off energies were typically 5% under the measured ones (in Carrier and Wei, arXiv:cond-mat/0403409), while its gaps are usually too narrow, and its spin splittings have had only one test against measurement (Sakano et al., arXiv:1205.3005)."}, "notes": ["The bands, and so the gap, were made self-consistent with spin–orbit coupling, with no atom moved.", "The remaining notes are on the crystal's structure and ground state.", "The gap in r²SCAN+rVV10 is typically 20 to 30% too narrow, by our tests."], "values": {"r²SCAN_gap_without_the_coupling_eV": 4.08, "r²SCAN_gap_with_the_coupling_eV": 4.08, "valence_top_at": "Γ", "conduction_bottom_at": "Γ", "valence_spin_splitting_meV": 0, "valence_spin_splitting_coefficient_α_eV_Å": "under 0.05", "conduction_spin_splitting_meV": 1, "conduction_spin_splitting_coefficient_α_eV_Å": "under 0.05"}, "structure": {"cell": {"a": 8.479, "b": 5.992, "c": 14.307, "beta": 95.03}, "sites": [["N", "2a", 0.1631, 0.006, 0.1842], ["H", "2a", 0.0254, 0.047, 0.9101], ["H", "2a", 0.0277, 0.3222, 0.9548], ["H", "2a", 0.1039, 0.1814, 0.612], ["H", "2a", 0.1245, 0.2795, 0.4988], ["H", "2a", 0.1443, 0.6775, 0.232], ["H", "2a", 0.1653, 0.9035, 0.7774], ["H", "2a", 0.1998, 0.0136, 0.531], ["H", "2a", 0.2333, 0.5867, 0.6383], ["H", "2a", 0.2383, 0.084, 0.1431], ["H", "2a", 0.264, 0.6826, 0.3927], ["H", "2a", 0.3408, 0.0361, 0.7492], ["H", "2a", 0.4811, 0.0128, 0.5489], ["H", "2a", 0.4904, 0.7562, 0.6995], ["Cd", "2a", 0.408, 0.3987, 0.9508], ["C", "2a", 0.0154, 0.2224, 0.8908], ["C", "2a", 0.1425, 0.767, 0.1653], ["C", "2a", 0.1843, 0.183, 0.5563], ["C", "2a", 0.2598, 0.0175, 0.804], ["C", "2a", 0.2824, 0.6714, 0.1167], ["C", "2a", 0.3394, 0.2872, 0.5903], ["C", "2a", 0.3438, 0.499, 0.6319], ["C", "2a", 0.3524, 0.9144, 0.8891], ["C", "2a", 0.3731, 0.9792, 0.3427], ["C", "2a", 0.3738, 0.7704, 0.3853], ["C", "2a", 0.4823, 0.1758, 0.5819], ["C", "2a", 0.4863, 0.5945, 0.6659], ["O", "2a", 0.0682, 1.0012, 0.3432], ["O", "2a", 0.2114, 0.3319, 0.2862], ["O", "2a", 0.2499, 0.5219, 0.0558], ["O", "2a", 0.357, 0.0124, 0.9682], ["O", "2a", 0.423, 0.736, 0.8757], ["O", "2a", 0.4164, 0.748, 0.1424], ["S", "2a", 0.1787, 0.2912, 0.821], ["S", "2a", 0.1934, 0.0936, 0.2938]], "relaxed_in": "r²SCAN+rVV10", "starting_structure": "a measured one from the Crystallography Open Database"}, "ground_state": {"method": "r²SCAN+rVV10", "program": "dft", "energy_above_hull_meV_per_atom": 220, "magnetic_order": "none"}, "notes_on_the_results": {"notes": ["Without the coupling, neither edge is a threefold level that lies clear of the other bands, so no split-off energy is given.", "Spins at the valence edge: the band's two branches lie within 1 meV of each other. Near Γ they have no splitting that is linear in k, or one with a coefficient under 0.05 eV Å. The fit gives about 0.010, which is too small to be resolved here.", "Spins at the conduction edge: the band's two branches lie within 1 meV of each other. Near Γ they have no splitting that is linear in k, or one with a coefficient under 0.05 eV Å.", "The remaining notes are on the crystal's structure and ground state.", "Its volume ends 5% smaller than in the measured structure from which it began. The calculation leaves out thermal and zero-point expansion."]}, "run_times": {"this_property": ["r²SCAN single point, 2 runs (70 atoms): 16 s (18 k-points) and 35 s (60 k-points) on 16 vCPUs (AMD EPYC).", "r²SCAN single point with band energies, 2 runs (70 atoms, 18 k-points): 19 s (bands at 5 k-points) and 43 s (bands at 42 k-points) on 16 vCPUs (AMD EPYC).", "r²SCAN+SOC single point with band energies (70 atoms, 18 k-points, with a search for the band edges over many further k-points): 4.4 min on 16 vCPUs (AMD EPYC).", "Together these used 1.7 vCPU-hours."]}}